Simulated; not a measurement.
{"formula": "Fr2CuCr4O14·2H2O", "space_group": "P-1", "property": "Bader charges", "method": {"name": "r²SCAN+U (U = 3 eV on Cu and 1 eV on Cr), with Bader's analysis of the density", "program": "our DFT code", "known_error": "In our tests on over 100 crystals, our DFT code's and VASP's mean charges of an element differed by 0.01 e in the median, and by about 0.3 e at most, in perchlorates, where our DFT code's match a calculation with all the electrons."}, "notes": ["Sites are numbered by element in the order of the structure's list, and are given only where an element's atoms differ by 0.05 e or more.", "A Bader charge is not an oxidation state: in a salt it's usually smaller, and in an alloy it also counts how the atoms share the space.", "Our own script averages the atoms' charges, and gives any maximum of the density on a bond between two like atoms of a non-metal or metalloid to those atoms.", "The values leave out spin–orbit coupling.", "The remaining notes are on the crystal's structure and ground state.", "Nearly all the compounds of Fr from which the hull is built are copies of like elements' compounds, so a missing competing phase is likelier than usual.", "In our tests on ten oxides and oxychlorides of divalent Cu, the gap in r²SCAN with a U missed measured ones by 0.4 eV on average, and was from 1.0 too narrow to 0.4 too wide.", "r²SCAN+U can choose the wrong magnetic order, or give one to a crystal that really has none."], "caution": "The crystal's structure or ground state is in some doubt; see the notes after the results.", "structure": {"cell": {"a": 7.614, "b": 7.798, "c": 7.916, "alpha": 93.35, "beta": 117.85, "gamma": 97.71}, "sites": [["Fr", "2i", 0.2745, 0.6724, 0.7527], ["Cu", "1a", 0, 0, 0], ["Cr", "2i", 0.2524, 0.1598, 0.4743], ["Cr", "2i", 0.2939, 0.6439, 0.2483], ["O", "2i", 0.0935, 0.1471, 0.2424], ["O", "2i", 0.117, 0.5746, 0.2952], ["O", "2i", 0.1559, 0.2385, 0.598], ["O", "2i", 0.1835, 0.1623, 0.9466], ["O", "2i", 0.248, 0.8103, 0.1343], ["O", "2i", 0.3001, 0.9738, 0.5297], ["O", "2i", 0.3218, 0.4921, 0.1182], ["O", "2i", 0.4783, 0.2985, 0.5289], ["H", "2i", 0.215, 0.2823, 0.0137], ["H", "2i", 0.1441, 0.1755, 0.8118]], "relaxed_in": "r²SCAN+U (U = 3 eV on Cu and 1 eV on Cr)", "starting_structure": "a guess, made by putting other elements into another crystal's structure, with its cell estimated from like compounds, by learned potentials and a fit to DFT's volumes"}, "values": {"mean_charges_e": {"Fr": 0.95, "Cu": 1.36, "Cr": 2.19, "O": -0.91, "H": 0.65}, "charges_of_unlike_sites_e": {"O1": -0.93, "O2": -0.81, "O3": -0.86, "O4": -1.22, "O5": -0.84, "O6": -0.75, "O7": -0.91, "O8": -1.0}, "mean_basin_volumes_Å3": {"Fr": 39.1, "Cu": 9.5, "Cr": 7.3, "O": 17.2, "H": 1.7}}, "ground_state": {"method": "r²SCAN+U", "program": "our DFT code", "energy_above_hull_meV_per_atom": 0, "magnetic_order": "ferromagnetic", "kind_of_order_is_decided_in_this_method": false}, "notes_on_the_results": {"notes": ["The basins leave out 2% of the cell, where the density is under 0.001 electrons per bohr³.", "The remaining notes are on the crystal's structure and ground state.", "The crystal's relaxation moved far from the starting structure.", "The magnetic order is undecided, since the lowest states are too close to rank with confidence. The spins lie 7.6 Å or more apart and hardly couple, so they would be paramagnetic at all but the lowest temperatures."]}, "run_times": {"this_property": ["Our DFT code, r²SCAN+U single point with Bader charges (27 atoms, 120 k-points, spin-polarised): 2.7 min on 16 vCPUs (Intel Xeon)."]}}